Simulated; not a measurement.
{"formula": "LaGaO3", "space_group": "I4/mcm", "property": "large polarons", "method": {"name": "r²SCAN, by Fröhlich's model and Feynman's solution of it, from the band masses, the Born charges and the vibrations at Γ", "program": "dft", "known_error": "In our tests on six simple semiconductors and halides, the electrons' coupling lay within 20% of the value that follows from measurements in five (listed by Devreese, arXiv:cond-mat/0004497) and was half of it in CuCl (whose measured phonon we took from memory), and holes, edges of d or f bands and compounds of Pb, Bi or Po weren't tested."}, "notes": ["Masses are in electron masses, at the polar phonons' energy from each band edge, and α is the Fröhlich coupling. The model leaves out short-range forces, which can trap a carrier whatever its α.", "Here k is in the reciprocal vectors of the cell that is given.", "The remaining notes are on the crystal's structure and ground state.", "The gap in r²SCAN is typically 20 to 30% too narrow, by our tests."], "caution": "Some of these results are doubtful; see the notes after them.", "structure": {"cell": {"a": 5.471, "c": 7.847}, "sites": [["La", "4b", 0, 0.5, 0.25], ["Ga", "4c", 0, 0, 0], ["O", "4a", 0, 0, 0.25], ["O", "8h", 0.1996, 0.6996, 0]], "relaxed_in": "r²SCAN", "starting_structure": "a calculated one from the Open Quantum Materials Database"}, "values": {"electron_frohlich_coupling": null, "electron_polaron_binding_meV": null, "electron_polaron_mass_m_e": null, "hole_frohlich_coupling": null, "hole_polaron_binding_meV": null, "hole_polaron_mass_m_e": null, "mean_longitudinal_polar_phonon_meV": null}, "ground_state": {"method": "r²SCAN", "program": "dft", "energy_above_hull_meV_per_atom": 6, "magnetic_order": "none"}, "notes_on_the_results": {"notes": ["A vibration at Γ is imaginary, at 94i cm⁻¹, so the crystal would distort. That vibration's kinetic energy is 93% O.", "ε∞ is 4.67. What follows is for the undistorted crystal, and leaves out any vibration that stays imaginary with the long wave's own field. By the others, 1/ε∞ − 1/ε₀, as a mean over directions, is 0.182. The longitudinal polar modes that screen most lie between 61 and 83 meV. Of all this, only ε∞ counts as a value.", "Electrons, at Γ: the conductivity mass is 0.67, and α uses ⟨√m⟩² = 0.67. Summed over the polar modes, α is 2.17, and with a mean phonon of 65 meV the length √(ħ/2mω) is 9.3 Å. The polaron is bound by 146 meV, and its mass is 1.0. None of these numbers for the electrons counts as a value, since the crystal would distort.", "Holes, at the zone-boundary point k = (0, 0, 1): the conductivity mass is 1.3, and α uses ⟨√m⟩² = 1.3. Summed over the polar modes, α is 3.03, and with a mean phonon of 65 meV the length √(ħ/2mω) is 6.7 Å. The polaron is bound by 206 meV, and its mass is 2.4. None of these numbers for the holes counts as a value, since the crystal would distort.", "The remaining notes are on the crystal's structure and ground state.", "The crystal lies 6 meV per atom above another structure of this formula, a measured one (COD 1526869) in space group Pnma."]}, "run_times": {"this_property": ["r²SCAN DFPT Γ-point phonons, permittivity and Born charges with their ground state (10 atoms, 75 k-points, further k-points of its own for the field's response): 15 s on 16 vCPUs (AMD EPYC).", "r²SCAN single point with band energies, 3 runs (10 atoms, 75 k-points): from 5 s (bands at 11 k-points) to 8 s (bands at 49 k-points) on 4 vCPUs (AMD EPYC), summing to 21 s.", "Together these used 5.4 vCPU-minutes."]}}